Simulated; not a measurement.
{"formula": "TiSe2", "space_group": "P-3m1", "property": "the elastic constants, and the bulk, shear and Young's moduli", "method": {"name": "small strains, starting from the crystal as relaxed in vdW-DF2", "program": "VASP 6.6.1", "run_in": "vdW-DF2", "as_run": ["VASP strained the relaxed crystal, in vdW-DF2."], "by_quantity": ["bulk modulus: vdW-DF2, Hill's mean"], "in_general": "The cell is strained slightly along each independent direction, its atoms are relaxed, and the elastic constants are read from the stresses, in the ground state's own method and magnetic order. The moduli are Hill's means for a dense polycrystal at 0 K. They say how a perfect crystal gives at first, and nothing of when it yields or breaks. Our DFT code, VASP or ABINIT gives the forces and stresses, and our own scripts fit the constants to them. Outside our DFT code they also relax the atoms, and they correct VASP's stress for its cutoff."}, "notes": ["VASP strained the relaxed crystal, in vdW-DF2."], "caution": "Some of these results are doubtful; see the notes after them.", "structure": {"cell": {"a": 3.682, "c": 6.366}, "sites": [["Ti", "1a", 0, 0, 0], ["Se", "2d", "1/3", "2/3", 0.2423]], "relaxed_in": "vdW-DF2", "starting_structure": "a measured one from the Crystallography Open Database"}, "values": {"bulk_modulus_in_GPa": 29, "shear_modulus_in_GPa": 17, "Young's_modulus_in_GPa": 42}, "notes_on_the_results": {"notes": ["Elastic constants in GPa (atoms relaxed under strains of about 2%, x along a and y in the plane of a and b): C₁₁ = 94.9, C₁₂ = 23.0, C₁₃ = 10.3, C₃₃ = 30.4, C₄₄ = 6.8, C₁₄ = −2.1.", "A polycrystal, by Hill's mean: bulk modulus 29.3 GPa, shear modulus 16.8 GPa, Young's modulus 42.4 GPa, Poisson's ratio 0.26. The crystal is so anisotropic that the mean is only a rough guide, since Reuss's and Voigt's bounds put the bulk modulus between 24.5 and 34.2 GPa and the shear modulus between 12.0 and 21.7 GPa."]}, "run_times": {"this_calculation": ["The learned potential PET-OMat, finite-difference Hessian to precondition DFT's relaxation, 4 runs (3 atoms): 11 s each on 4 vCPUs (AMD EPYC), summing to 44 s.", "VASP, vdW-DF2 relaxation in a fixed cell for the elastic constants, 4 runs (3 atoms, 4,800 k-points): from 7.4 min (3 steps) to 10 min (4 steps) on 16 vCPUs, summing to 35 min.", "Together these used 9.5 vCPU-hours."]}}